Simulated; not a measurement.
{"material": "amorphous Nb₀.₇Er₀.₃O₂.₂ on 4H-SiC", "family": "amorphous insulators on GaN and silicon carbide", "design": {"channel": "4H-SiC", "host": "Nb", "guest": "Er", "share": 0.3, "nitrogen": 0}, "what": "one cell of amorphous Nb₀.₇Er₀.₃O₂.₂", "formula": "Er9Nb21O66", "method": "Quenched from the melt with the learned potential PET-MAD, which also gave the vibrations, and relaxed with its cell in r²SCAN (our DFT code). The gap with vibrations is from one snapshot, so its difference from the gap at rest is noisy. A gap is at Γ. It passes over one filled level for every 20 anions, and up to as many empty ones that are spread over fewer than ten atoms. The number of empty levels that are passed over is 0 in r²SCAN, 0 in HSE06, and in dielectric-dependent PBE0 0 at rest and 2 in the snapshot. So those four gaps may not all end on the same level. With no empty level passed over in each, and the same filled ones, the gaps would be 3.71, 4.74, 5.51 and 4.96 eV. Our DFT code is version 0.2.0, and VASP is version 6.6.1, in our patched build r10. PET-MAD gives forces in two ways, as the gradient of its energy and by a quicker direct prediction, which needn't agree with it. This cell was quenched with the gradient, and the glasses in the method's own check against measurements with the direct forces. The optical permittivity is from r²SCAN in VASP.", "check_against_measurements": {"summary": "Barriers for holes were compared with 18 photoemission values from three groups, mostly of simple oxides on GaN. A change of insulator within one group's values was 0.63 eV off, against 1.03 eV for predicting no change, but among the metal oxides alone it was hardly better than predicting no change. Barriers for electrons failed the same check (1.6 eV off, no better than no change), and oxynitrides, the interface's own dipole and the other properties are unchecked.", "properties": {"barrier for holes": {"bar": "missed, with an error in a change of 0.63 eV, where 0.5 was allowed and predicting no change gives 1.03", "least_change_taken_as_resolved": "0.65 eV"}}, "failed": {"barrier for electrons": "an error in a change of 1.63 eV, against a bar of 0.50 and 1.60 for predicting no change"}}, "known_limit": "Against 12 measured cases on GaN and SiC, ten of this method's conduction edges were within about 0.8 eV, as often high as low. MgO's was about 3 eV too low, and that of an oxide of Al and Ti 1.5 eV too high. So a change in the barrier for electrons between insulators was no better than predicting none. Where our DFT code holds a lanthanide's 4f shell in the core, it uses pslibrary's PAW files with an added f projector. That projector was set by agreement with VASP, so a repeat in VASP isn't wholly independent.", "caveats": ["The learned potential treated Er as Y. DFT has Er with its 4f shell in the core, so the edges leave out any 4f levels.", "By our own rule, a cell is partly crystallised if its cations' strongest Bragg peak is over half a perfect crystal's. Glassy ones have 0.15 to 0.4 of it, and some lie between.", "The hybrid's gaps of these glasses can miss those of real films by about 2 eV either way. Silica's is 9.9 eV against a measured 8.9 (Afanas'ev and Stesmans, 2000), and MgO's barriers on GaN are 2.3 eV for holes and 0.1 for electrons, against a measured 1.2 and 2.8 (Supardan and colleagues, 2019)."], "quench_ps": 15.0, "partly_crystallised": false, "density_g_cm3": 5.149, "optical_permittivity_zz": 4.007, "gap_ev": {"r2scan": 3.71, "hse06": 4.742, "dielectric_dependent_pbe0": 5.506, "dielectric_dependent_pbe0_with_vibrations": null}, "cations": {"Er": {"anions_around": 7.0, "median_bond_angstrom": 2.275}, "Nb": {"anions_around": 5.381, "median_bond_angstrom": 1.956}}, "largest_force_left_ev_angstrom": 0.051, "structure_from_learned_potential": {"lattice_angstrom": [[11.369, 0.0, 0.0], [0.0, 11.369, 0.0], [0.0, 0.0, 11.369]], "sites_fractional": [["Nb", 0.5444, 0.6365, 0.9312], ["O", 0.2675, 0.096, 0.7803], ["Nb", 0.1184, 0.632, 0.6997], ["O", 0.2367, 0.5633, 0.5909], ["O", 0.8814, 0.3247, 0.923], ["O", 0.6324, 0.5185, 0.8633], ["Nb", 0.9961, 0.2218, 0.0061], ["Er", 0.6341, 0.49, 0.3882], ["Nb", 0.3801, 0.4985, 0.1751], ["Nb", 0.5836, 0.807, 0.401], ["Nb", 0.8842, 0.6536, 0.4703], ["Nb", 0.4663, 0.7903, 0.7022], ["Nb", 0.7443, 0.7896, 0.6855], ["O", 0.6512, 0.3391, 0.0488], ["O", 0.561, 0.1467, 0.6038], ["O", 0.8436, 0.8258, 0.5281], ["O", 0.6358, 0.8353, 0.2367], ["O", 0.1265, 0.7727, 0.0777], ["Er", 0.8814, 0.1965, 0.7597], ["O", 0.9615, 0.0355, 0.6665], ["O", 0.4448, 0.7444, 0.3718], ["O", 0.8343, 0.5446, 0.0179], ["O", 0.833, 0.491, 0.461], ["O", 0.8315, 0.7878, 0.8332], ["O", 0.9835, 0.3169, 0.6242], ["O", 0.4525, 0.5175, 0.0075], ["Nb", 0.1782, 0.93, 0.4205], ["O", 0.9347, 0.6879, 0.3134], ["O", 0.3733, 0.3403, 0.1708], ["Nb", 0.0555, 0.3213, 0.253], ["O", 0.0058, 0.9856, 0.433], ["O", 0.9469, 0.2815, 0.3803], ["O", 0.206, 0.7628, 0.3986], ["O", 0.0815, 0.785, 0.7086], ["O", 0.2415, 0.0865, 0.0659], ["Nb", 0.3131, 0.1551, 0.9182], ["O", 0.5195, 0.5359, 0.241], ["O", 0.3191, 0.3124, 0.909], ["O", 0.6644, 0.3161, 0.4781], ["O", 0.6292, 0.9303, 0.9764], ["Nb", 0.6175, 0.1189, 0.4458], ["O", 0.1848, 0.2438, 0.3], ["O", 0.6384, 0.7, 0.0451], ["O", 0.5264, 0.1799, 0.3314], ["Er", 0.3526, 0.15, 0.2403], ["O", 0.7725, 0.3859, 0.6763], ["O", 0.8094, 0.0577, 0.8948], ["Er", 0.5137, 0.3476, 0.9115], ["O", 0.0685, 0.4781, 0.2632], ["O", 0.616, 0.7442, 0.792], ["Nb", 0.858, 0.9072, 0.9477], ["O", 0.4223, 0.7658, 0.0474], ["O", 0.6688, 0.2287, 0.799], ["O", 0.4714, 0.5428, 0.4938], ["O", 0.2971, 0.0218, 0.3688], ["O", 0.2913, 0.553, 0.3226], ["O", 0.9988, 0.0732, 0.0881], ["Nb", 0.5402, 0.8755, 0.1001], ["O", 0.8067, 0.173, 0.5744], ["O", 0.5488, 0.965, 0.4392], ["O", 0.8489, 0.8421, 0.0934], ["O", 0.8994, 0.2872, 0.1528], ["Nb", 0.2595, 0.7278, 0.977], ["O", 0.0054, 0.5377, 0.7604], ["Nb", 0.8762, 0.9987, 0.5277], ["Nb", 0.3358, 0.6236, 0.473], ["O", 0.3563, 0.7576, 0.5885], ["O", 0.736, 0.9566, 0.6711], ["Er", 0.1301, 0.6635, 0.2485], ["O", 0.4777, 0.1453, 0.9231], ["O", 0.24, 0.8902, 0.937], ["Er", 0.6126, 0.0459, 0.8179], ["O", 0.7543, 0.4863, 0.2293], ["Er", 0.7777, 0.6846, 0.1838], ["Er", 0.1239, 0.9715, 0.7533], ["O", 0.1967, 0.6401, 0.856], ["O", 0.4079, 0.7008, 0.8362], ["Nb", 0.1247, 0.956, 0.0745], ["O", 0.1943, 0.9536, 0.5752], ["O", 0.0502, 0.1607, 0.8647], ["O", 0.0244, 0.6333, 0.5362], ["O", 0.7624, 0.0447, 0.4037], ["O", 0.4565, 0.9969, 0.1531], ["O", 0.0188, 0.9197, 0.9253], ["Nb", 0.7895, 0.4031, 0.0922], ["O", 0.5027, 0.3789, 0.7138], ["O", 0.4628, 0.9408, 0.7424], ["O", 0.2579, 0.6031, 0.1023], ["Nb", 0.8701, 0.3281, 0.518], ["Nb", 0.6233, 0.3, 0.6531], ["Er", 0.8296, 0.5143, 0.8156], ["O", 0.5963, 0.7773, 0.5783], ["O", 0.7033, 0.6776, 0.387], ["O", 0.1101, 0.3071, 0.0793], ["O", 0.1304, 0.9296, 0.2306], ["O", 0.8027, 0.6397, 0.6429]]}, "structure_after_r2scan": {"lattice_angstrom": [[11.639, 0.22, 0.188], [0.22, 11.179, 0.051], [0.188, 0.051, 11.192]], "sites_fractional": [["Nb", 0.5485, 0.6346, 0.9339], ["O", 0.2611, 0.1008, 0.784], ["Nb", 0.1177, 0.6339, 0.7036], ["O", 0.2392, 0.5686, 0.5916], ["O", 0.8756, 0.3278, 0.919], ["O", 0.6397, 0.512, 0.8703], ["Nb", 0.9965, 0.2267, 0.0006], ["Er", 0.6367, 0.4936, 0.3896], ["Nb", 0.3838, 0.492, 0.1779], ["Nb", 0.581, 0.8089, 0.3987], ["Nb", 0.8876, 0.6511, 0.4659], ["Nb", 0.4659, 0.7904, 0.7025], ["Nb", 0.7401, 0.7843, 0.6827], ["O", 0.6535, 0.3344, 0.0532], ["O", 0.5654, 0.1493, 0.613], ["O", 0.8415, 0.8213, 0.5251], ["O", 0.637, 0.8411, 0.2343], ["O", 0.1325, 0.7738, 0.0825], ["Er", 0.8719, 0.1931, 0.7634], ["O", 0.9526, 0.0265, 0.6721], ["O", 0.447, 0.7492, 0.3657], ["O", 0.8306, 0.5481, 0.0154], ["O", 0.8325, 0.4894, 0.4576], ["O", 0.8289, 0.782, 0.8281], ["O", 0.9804, 0.3193, 0.6307], ["O", 0.4562, 0.5143, 0.0102], ["Nb", 0.176, 0.9335, 0.4188], ["O", 0.9355, 0.6845, 0.3054], ["O", 0.375, 0.3321, 0.1656], ["Nb", 0.0594, 0.3214, 0.2466], ["O", 0.0006, 0.9851, 0.4347], ["O", 0.956, 0.2809, 0.3801], ["O", 0.2052, 0.7639, 0.4012], ["O", 0.0843, 0.7905, 0.709], ["O", 0.2422, 0.0841, 0.0636], ["Nb", 0.3178, 0.1565, 0.918], ["O", 0.5179, 0.5181, 0.2473], ["O", 0.3256, 0.316, 0.9118], ["O", 0.6609, 0.3163, 0.4777], ["O", 0.6247, 0.9267, 0.9699], ["Nb", 0.61, 0.1236, 0.4471], ["O", 0.1843, 0.2361, 0.2908], ["O", 0.6344, 0.6946, 0.053], ["O", 0.5154, 0.1829, 0.3351], ["Er", 0.3539, 0.1463, 0.2413], ["O", 0.7696, 0.3873, 0.6769], ["O", 0.8037, 0.0529, 0.8927], ["Er", 0.5181, 0.3417, 0.9193], ["O", 0.0783, 0.4786, 0.2613], ["O", 0.6139, 0.7402, 0.7941], ["Nb", 0.8615, 0.9019, 0.9403], ["O", 0.4237, 0.7678, 0.0444], ["O", 0.6691, 0.2278, 0.8029], ["O", 0.4752, 0.5476, 0.4966], ["O", 0.2985, 0.0156, 0.3673], ["O", 0.2939, 0.5536, 0.3268], ["O", 0.0014, 0.0793, 0.087], ["Nb", 0.5392, 0.8736, 0.0974], ["O", 0.8131, 0.1749, 0.5775], ["O", 0.5464, 0.9674, 0.4456], ["O", 0.8435, 0.8417, 0.0896], ["O", 0.9039, 0.295, 0.1507], ["Nb", 0.2662, 0.7237, 0.9741], ["O", 0.0041, 0.5465, 0.7694], ["Nb", 0.8721, 0.999, 0.5306], ["Nb", 0.3396, 0.6285, 0.4736], ["O", 0.3589, 0.7665, 0.5892], ["O", 0.7325, 0.955, 0.669], ["Er", 0.1341, 0.6631, 0.2524], ["O", 0.4796, 0.1423, 0.9199], ["O", 0.2364, 0.8875, 0.9304], ["Er", 0.6126, 0.0446, 0.8126], ["O", 0.7504, 0.4886, 0.2289], ["Er", 0.7785, 0.6852, 0.1822], ["Er", 0.1202, 0.9805, 0.7549], ["O", 0.2006, 0.6383, 0.8552], ["O", 0.4099, 0.6946, 0.837], ["Nb", 0.1264, 0.9566, 0.0737], ["O", 0.1832, 0.9663, 0.5745], ["O", 0.0394, 0.159, 0.8543], ["O", 0.0224, 0.63, 0.5346], ["O", 0.7562, 0.0508, 0.4078], ["O", 0.4553, 0.001, 0.1496], ["O", 0.0191, 0.9188, 0.927], ["Nb", 0.7856, 0.4035, 0.0891], ["O", 0.5061, 0.3868, 0.7234], ["O", 0.4658, 0.9422, 0.7461], ["O", 0.2632, 0.6028, 0.1057], ["Nb", 0.8756, 0.3276, 0.5204], ["Nb", 0.6255, 0.3061, 0.6566], ["Er", 0.8312, 0.5128, 0.8143], ["O", 0.5971, 0.7724, 0.5782], ["O", 0.7044, 0.6786, 0.3828], ["O", 0.1102, 0.3087, 0.0664], ["O", 0.1288, 0.9358, 0.2335], ["O", 0.8039, 0.6327, 0.6434]]}, "notes_on_the_results": {"why_null": "Values of dielectric_dependent_pbe0_with_vibrations that aren't known to be sound are left out."}, "run_times": ["r²SCAN and HSE06 on the channel's crystal in our DFT code (8 atoms): 8 s on 16 vCPUs (Intel Xeon).", "melt and quench of the insulator on the channel with PET-MAD, 10 runs (276 atoms): 1,157 to 3,729 s each on 16 vCPUs (AMD EPYC).", "r²SCAN relaxation of the stack in our DFT code, 10 runs (372 atoms): 240 to 647 s each on 16 vCPUs (AMD EPYC, Intel Xeon).", "melt, quench and vibrations of the glass with PET-MAD, on its energy's gradient, 6 runs (96 atoms): 3,308 to 3,577 s each on 4 vCPUs (AMD EPYC).", "r²SCAN relaxation of the glass in our DFT code, 6 runs (96 atoms): 198 to 2,182 s each on 16 vCPUs (AMD EPYC, Intel Xeon).", "levels of the glass in our DFT code, once with HSE06 and twice with dielectric-dependent PBE0, 6 runs (96 atoms): 240 to 831 s each on 16 vCPUs (AMD EPYC, Intel Xeon)."]}